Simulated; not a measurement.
{"formula": "CaHfNi4Si4", "space_group": "P4/mmm", "property": "plasma frequency and Fermi velocity", "method": {"name": "r²SCAN", "program": "The DFT code and BoltzTraP2 26.3.1", "known_error": "In our tests on 28 metals, its plasma frequencies missed the measured ones by 13% in the median and were mostly too high, most of all in the magnets Fe and FeSn, at 1.7 and 2.6 times the measured."}, "notes": ["BoltzTraP2 interpolated the bands from 355 irreducible k-points. The sums over the Fermi surface are at 300 K, without spin–orbit coupling. The plasma frequency is Drude's, unscreened. All electrons are taken to have one mean free path λ, which isn't calculated. Correlations that make electrons heavier are left out."], "values": {"plasma_frequency_eV": 4.69, "rms_fermi_velocity_1e5_m_per_s": 4.89, "resistivity_times_mean_free_path_1e-16_ohm_m2": 11.5, "lowest_plasma_frequency_eV": 4.55, "highest_plasma_frequency_eV": 4.97, "resistivity_times_mean_free_path_along_best_axis_1e-16_ohm_m2": 10.9, "resistivity_times_mean_free_path_along_worst_axis_1e-16_ohm_m2": 13.0}, "structure": {"cell": {"a": 3.849, "c": 9.58}, "sites": [["Ca", "1a", 0, 0, 0], ["Hf", "1d", 0.5, 0.5, 0.5], ["Ni", "4i", 0, 0.5, 0.2584], ["Si", "2g", 0, 0, 0.3794], ["Si", "2h", 0.5, 0.5, 0.1322]], "relaxed_in": "r²SCAN", "starting_structure": "a calculated one, made by putting other elements into a structure from the Materials Project or the Crystallography Open Database and relaxing it with the learned potential PET-OMat"}, "ground_state": {"method": "r²SCAN", "program": "dft", "energy_above_hull_meV_per_atom": 15, "magnetic_order": "none"}, "notes_on_the_results": {"notes": ["The plasma frequency is 4.55 eV in the ab plane and 4.97 along c, with a root mean square of 4.69. On their own k-mesh, these sums have 0.50 states per eV and atom at the Fermi level.", "The resistivity times λ is 10.9 × 10⁻¹⁶ Ω m² in the ab plane and 13.0 along c, with a harmonic mean of 11.5."]}, "run_times": {"this_property": ["r²SCAN single point with band energies (10 atoms, 294 k-points, bands at 60 k-points): 14 s on 4 vCPUs (AMD EPYC).", "r²SCAN single point with band energies, 4 runs (10 atoms, 294 k-points): from 9 s (bands at 147 k-points) to 20 s (bands at 320 k-points) on 16 vCPUs (AMD EPYC), summing to 54 s.", "BoltzTraP2, band interpolation and Boltzmann transport, 3 runs (10 atoms, 6 bands): from 3 s (60 irreducible k-points) to 4 s (355 irreducible k-points) on 4 vCPUs (AMD EPYC), summing to 11 s.", "Together these used 16 vCPU-minutes."]}}